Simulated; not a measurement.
{"formula": "Ca2Cu2Ag", "space_group": "C2/c", "property": "orbital make-up of the electronic states", "method": {"name": "r²SCAN, with Löwdin's projections of the states", "program": "our DFT code", "known_error": "In our tests on 61 crystals, our DFT code and VASP agreed within 0.05 eV on a centre and 1 point on a share nine times in ten, but another choice of orbitals often changes a share by 10 to 60% of itself, and typically moves a centre by 0.1 eV, or by 0.3 for an early metal's d and 0.7 for a metal's p."}, "notes": ["Our DFT code projects the states on free atoms' orbitals, made orthogonal by Löwdin's method, and our own script averages over energy, so counts and shares are approximate.", "A shell's centre is the mean energy of the middle 80% of its filled states, over all its element's atoms, and its marks are the means around their 10% and 90% points. Its count includes its share of the bonds, so a formally empty shell has one too.", "Energies are from the Fermi level, and states are counted down to −12 eV. A shell may have gaps between its marks, so its centre is a mean and needn't be a level. Weight in a distant band can pull a mark far out, and the centre too.", "Densities of states are of both spins, and are converged to about 5%, except beside narrow peaks and in dips. Those at the Fermi level are averaged over about 0.1 eV, so beside a steep edge they take in its tail.", "The empty d shell of Ca is projected on for the shares, and not for the counts.", "The d shell of Ca is wide enough to take in part of the neighbours' states, so its weight at the Fermi level can be too high."], "caution": "Some of these results are doubtful; see the notes after them.", "structure": {"cell": {"a": 9.823, "b": 5.622, "c": 7.914, "beta": 104.15}, "sites": [["Ca", "8f", 0.1472, 0.1445, 0.1462], ["Cu", "8f", 0.1421, 0.3561, 0.5029], ["Ag", "4e", 0, 0.6437, 0.25]], "relaxed_in": "r²SCAN", "starting_structure": "a calculated one from the Alexandria database"}, "values": {"filled_shells": {"Cu 3d": {"electrons_per_atom": 9.9, "centre_eV": -2.94, "lower_mark_eV": -3.6, "upper_mark_eV": -2.4}, "Ag 4d": {"electrons_per_atom": 9.9, "centre_eV": -5.1, "lower_mark_eV": -5.4, "upper_mark_eV": -4.1}}, "states_at_the_fermi_level_per_eV_per_atom": 0.39, "mean_states_per_eV_per_atom_in_ranges_from_the_fermi_level": {"−1.5 to 0 eV": 0.36, "−0.3 to 0 eV": 0.44, "0 to 0.3 eV": 0.48, "0 to 1.5 eV": 0.57}, "shares_at_the_fermi_level_percent": {"Ca 3d": 40, "Cu 3d": 7, "Ag 4d": 1, "the rest": 52}, "states_at_the_fermi_level_per_eV_per_atom_of_its_element": {"Ca 3d": 0.39, "Cu 3d": 0.064, "Ag 4d": 0.029}}, "ground_state": {"method": "r²SCAN", "program": "our DFT code", "energy_above_hull_meV_per_atom": 42, "magnetic_order": "none"}, "notes_on_the_results": {"notes": ["Within 1.5 eV of the Fermi level the density of states, per eV and atom and averaged over about 0.1 eV, is highest (1.01) at the upper end of that range. Within 1.5 eV of the Fermi level it is lowest (0.25) at −1.40 eV.", "The rest of the states lies in shells that aren't named, such as most elements' outer s, or in no orbital, as between the atoms. At the Fermi level it is so large that the named shells are a poor description. Most metals' empty p shells aren't projected on, so their neighbours' counts and shares take in part of that weight."]}, "run_times": {"this_property": ["Our DFT code, r²SCAN single point with density of states, 2 runs (10 atoms, 320 k-points, 1,764-point k-mesh for the density of states): 46 to 54 s each on 16 vCPUs (AMD EPYC).", "Of these, the runs added for the analysis of the shells (methods run: r²SCAN) used 14 vCPU-minutes.", "Of these, the runs added for the analysis of the Fermi level (methods run: r²SCAN) used 12 vCPU-minutes.", "A calculation may also rest on runs that weren't added for it."]}}